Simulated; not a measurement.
{"formula": "In3Ga11", "space_group": "Immm", "property": "electric field gradients and quadrupole couplings", "method": {"name": "r²SCAN", "program": "dft", "known_error": "In our tests on 74 crystals, 83 quadrupole couplings of various elements lay typically 10% from the measured ones, and within 25% four times in five, though small ones can be far off."}, "notes": ["The gradients are for atoms at rest. Vzz is the tensor's principal value of largest size. A coupling is the size of eQVzz/h, for the isotope's tabulated quadrupole moment Q (Stone, IAEA, INDC(NDS)-0833, 2021). A site's number counts its element's sites in the structure's order.", "Spin–orbit coupling is left out, which can move the gradients at and beside In. In our tests it moved some heavy elements' by next to nothing, and Bi's in Bi₂Se₃ by over half."], "caution": "Some of these results are doubtful; see the notes after them.", "structure": {"cell": {"a": 4.836, "b": 8.982, "c": 12.975}, "sites": [["In", "2a", 0, 0, 0], ["In", "4i", 0, 0, 0.2737], ["Ga", "2d", 0.5, 0, 0.5], ["Ga", "4h", 0, 0.1536, 0.5], ["Ga", "8l", 0, 0.2892, 0.1454], ["Ga", "8l", 0, 0.357, 0.3528]], "relaxed_in": "r²SCAN", "starting_structure": "a calculated one from the Alexandria database"}, "values": {"sites": {"In1": {"Vzz_1e21_V_per_m2": -3.02, "asymmetry": 0.72, "isotope": "115In", "quadrupole_coupling_size_MHz": 56.4, "highest_NQR_line_MHz": 8.99}, "In2": {"Vzz_1e21_V_per_m2": 1.25, "asymmetry": 0.35, "isotope": "115In", "quadrupole_coupling_size_MHz": 23.3, "highest_NQR_line_MHz": 3.84}, "Ga1": {"Vzz_1e21_V_per_m2": 3.97, "asymmetry": 0.88, "Vzz_axis": "along a", "isotope": "69Ga", "quadrupole_coupling_size_MHz": 16.4, "highest_NQR_line_MHz": 9.19}, "Ga2": {"Vzz_1e21_V_per_m2": -3.89, "asymmetry": 0.43, "Vzz_axis": "along b (towards a neighbouring Ga)", "isotope": "69Ga", "quadrupole_coupling_size_MHz": 16.1, "highest_NQR_line_MHz": 8.3}, "Ga3": {"Vzz_1e21_V_per_m2": -1.83, "asymmetry": 0.28, "Vzz_axis": "towards a neighbouring Ga", "isotope": "69Ga", "quadrupole_coupling_size_MHz": 7.55, "highest_NQR_line_MHz": 3.82}, "Ga4": {"Vzz_1e21_V_per_m2": -3.97, "asymmetry": 0.18, "Vzz_axis": "at 14° to its shortest bond (to Ga)", "isotope": "69Ga", "quadrupole_coupling_size_MHz": 16.4, "highest_NQR_line_MHz": 8.25}}}, "ground_state": {"method": "r²SCAN", "program": "dft", "energy_above_hull_meV_per_atom": 95, "magnetic_order": "none"}, "notes_on_the_results": {"notes": ["At Ga3, a coarser mesh of k-points changes the gradient by 9%.", "By Löwdin's projections, Ga1's p orbital along the axis of Vzz holds 0.64 electrons, and the two across it 0.72 each on average; Ga2's p orbital along the axis of Vzz holds 0.66 electrons, and the two across it 0.59 each on average; Ga4's p orbital along the axis of Vzz holds 0.70 electrons, and the two across it 0.64 each on average. These counts move charge from anions to cations, so they compare only between sites with like neighbours, and to about 0.03 electron. In our tests an imbalance of under 0.2 electron followed the gradient poorly.", "At In1 and In2, a coarser mesh of k-points may change the gradient by up to a quarter, or by 0.04 × 10²¹ V/m² where it is small.", "Where the asymmetry is near 1, Vzz's sign and axis say little.", "The remaining notes are on the crystal's structure and ground state.", "Started from a learned potential's guess instead, DFT relaxes the crystal into another form, with space group Immm and 19.99 Å³ per atom, which is 15 meV per atom lower, and which the energy above the hull doesn't count.", "Another structure of this formula, one from Alexandria in space group Immm too but with its atoms arranged differently, lies 7 meV per atom below the crystal."]}, "run_times": {"this_property": ["r²SCAN single point with electric field gradients, 2 runs (14 atoms): 13 s (320 k-points) and 20 s (675 k-points) on 16 vCPUs (AMD EPYC).", "r²SCAN single point (14 atoms, 320 k-points): 19 s on 16 vCPUs (AMD EPYC).", "Together these used 14 vCPU-minutes."]}}